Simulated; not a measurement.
{"formula": "RbLiTiS3", "space_group": "C2/c", "property": "refractive index and optical absorption", "method": {"name": "r²SCAN by independent particles, moved to HSE06's gap, without excitons, local fields, phonons or spin–orbit coupling", "program": "dft", "known_error": "In our tests on 54 crystals with direct gaps over 1.2 eV, it missed the refractive index measured below the gap by 3% on average, while Abbe numbers were about a quarter too high, and absorption near the edge was often only half the measured."}, "notes": ["The onsets share the error of HSE06's gap. In our tests on 150 semiconductors to which it gave 1 to 4 eV, HSE06 missed the measured gap by 0.3 eV on average, and was up to about 1 eV too narrow in ionic ones.", "The remaining notes are on the crystal's structure and ground state.", "The gap in r²SCAN is typically 20 to 30% too narrow, by our tests."], "values": {"refractive_index_at_long_wavelengths": 2.36, "electronic_permittivity": 5.59, "refractive_index_at_589_nm": 2.8, "refractive_index_at_589_nm_by_polarisation": {"along b": 2.55, "at 8° from a": 2.57, "nearly perpendicular to the ab plane": 3.24}, "birefringence_at_long_wavelengths": 0.233, "birefringence_at_589_nm": 0.689, "abbe_number": null, "onset_of_direct_absorption_at_1_per_μm_eV": 2.14, "onset_above_band_gap_eV": 0.0, "onset_of_direct_absorption_at_10_per_μm_eV": 2.58, "direct_absorption_at_589_nm_per_μm": 0, "efficiency_of_an_ideal_solar_cell_0.5_μm_thick_by_direct_absorption_percent": 19.6}, "structure": {"cell": {"a": 6.79, "b": 12.467, "c": 6.598, "beta": 97.5}, "sites": [["Rb", "4e", 0, 0.2412, 0.25], ["Li", "4e", 0, 0.9303, 0.25], ["Ti", "4e", 0, 0.556, 0.25], ["S", "4e", 0, 0.7323, 0.25], ["S", "8f", 0.2361, 0.4785, 0.5054]], "relaxed_in": "r²SCAN", "starting_structure": "a calculated one, made by putting other elements into a structure from the Materials Project or the Crystallography Open Database and relaxing it with the learned potential PET-OMat"}, "ground_state": {"method": "r²SCAN", "program": "dft", "energy_above_hull_meV_per_atom": 0, "magnetic_order": "none"}, "notes_on_the_results": {"notes": ["Every transition is moved up by 0.71 eV, which makes the least direct gap 2.14 eV, as in HSE06. That is also its band gap.", "The transition across r²SCAN's least direct gap, at Γ, is weak: its Kane energy 2|p|²/m is 0.97 eV, as a mean over polarisations. The first transition at that point whose mean Kane energy is 1 eV or more lies 2.88 eV higher.", "Some polarisation reaches 1 per μm at 2.14 eV, and at 2.80 eV all of them do, a spread of 0.66 eV. The first polarisation lies at 36° from c and the last along b, 90° apart.", "Up to 9 eV, the mean ε₂, smoothed by 0.1 eV, has peaks of 6.3 at 3.6 eV and 6.0 at 5.0 eV.", "The mean index rises by 0.1778 from 656 to 486 nm, for an Abbe number of 10.2, which doesn't count, since the crystal absorbs at or near those wavelengths.", "Sunlight (AM1.5G) offers 11.7 mA/cm² above the band gap of 2.14 eV, of which a film 500 nm thick on a mirror, with no reflection at its front, absorbs 11.6. With only the radiative loss of a perfect absorber with that gap, a film's efficiency would be 19.6%."]}, "run_times": {"this_property": ["HSE06 single point with band energies (12 atoms, 4×4×4 k-mesh, bands at 2 k-points): 13 s on 16 vCPUs (AMD EPYC).", "r²SCAN single point with independent-particle optics (12 atoms, 64 k-points, 104 bands, k·p interpolation between the k-points): 69 s on 4 vCPUs (AMD EPYC).", "r²SCAN single point with independent-particle optics (12 atoms, 64 k-points, 1 k-point for the optics, 28 empty bands): 20 s on 4 vCPUs (AMD EPYC).", "Together these used 9.4 vCPU-minutes."]}}